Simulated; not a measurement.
{"formula": "HfFeCoB2", "space_group": "I-4m2", "property": "magnetic ground state among collinear orders", "method": {"name": "r²SCAN", "program": "dft", "known_error": "On metals of V to Ni other than oxides and halides in our tests, it told rightly whether a magnet has a net moment or is an antiferromagnet in 82 of 96, made strong magnets' net moments 14% too large on average, and gave moments to 13 of 22 that have no magnetic order. Its competing phases and elements may have used any of our builds. Put on one zero, their energies agreed within 0.13 meV per atom in nine of ten, but about one magnetic run in fifty ended in another state."}, "notes": ["The moments are spins alone, and a site's is that within a sphere whose radius is about 0.4 of its atom's shortest bond.", "The values with spin–orbit coupling rest on a further run, with no atom moved and the spins started along c. All the others leave it out.", "Moments that are too large can reverse the polarisation's sign, as they do in iron.", "r²SCAN puts the magnetic metals Cr, Fe and Co too low in energy beside many of their compounds, so one that has been made can seem unstable, most of all where that element is among its competing phases.", "In our tests r²SCAN made most magnetic metals' net moments too large, a few by over half. A weak moment can be several times too large, and even a large one may not be real."], "caution": "Some of these results are doubtful; see the notes after them.", "structure": {"cell": {"a": 3.378, "c": 9.034}, "sites": [["Hf", "2a", 0, 0, 0], ["Fe", "2c", 0, 0.5, 0.25], ["Co", "2d", 0, 0.5, 0.75], ["B", "4e", 0, 0, 0.4007]], "relaxed_in": "r²SCAN", "starting_structure": "a calculated one from the Alexandria database"}, "values": {"magnetic_order": "ferromagnetic", "kind_of_order_is_decided_in_this_method": false, "net_moment_μB_per_formula_unit": 3.1, "magnetisation_T": 0.7, "site_moments_μB": {"Fe": 2.2, "Co": 0.99, "B": -0.04}, "spin_polarisation_at_fermi_level_percent": -16, "with_spin_orbit": {"sizes_of_spin_moments_μB": {"Fe": 2.23, "Co": 1.03}, "net_spin_moment_μB_per_formula_unit": 3.19}, "without_it_on_the_same_k_points": {"sizes_of_spin_moments_μB": {"Fe": 2.23, "Co": 1.04}, "net_spin_moment_μB_per_formula_unit": 3.19}, "list_of_orders": [{"order": "parallel spins", "energy_meV_per_magnetic_atom": 0}, {"order": "spins opposed in none of the Co–Fe pairs at 2.39 Å, none of the Fe–Fe pairs at 3.38 Å and all of the Co–Fe pairs at 4.52 Å (0.8 μB on Co)", "energy_meV_per_magnetic_atom": 4.6}, {"order": "spins opposed in 1/4 of the Co–Fe pairs at 2.39 Å, half of the Fe–Fe pairs at 3.38 Å and none of the Co–Fe pairs at 4.52 Å (0.7 μB on Co)", "energy_meV_per_magnetic_atom": 31}]}, "ground_state": {"method": "r²SCAN", "program": "dft", "energy_above_hull_meV_per_atom": 177}, "notes_on_the_results": {"notes": ["By their coarse meshes of k-points, the list's energies can be several meV off.", "The polarisation is averaged over about 0.1 eV, and is negative since it favours the minority spin.", "The magnetic order is undecided, since the lowest states are too close to rank with confidence. One of them has opposed spins and no net moment, and the values are for another.", "This is the lowest state found from 16 collinear starts. The list's distances and energies, per Fe or Co atom, are from rougher runs with fewer k-points, on the structure relaxed from parallel spins. With the two compared states relaxed and with the full k-points, the best other state lies 3.5 meV per Fe or Co atom higher. The list leaves out further states, from +42 up."]}}